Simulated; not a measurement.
{"formula": "Rb2Ag2SrBr6", "space_group": "C2/m", "property": "Bader charges", "method": {"name": "r²SCAN+rVV10, with Bader's analysis of the density", "program": "our DFT code", "known_error": "In our tests on over 100 crystals, our DFT code's and VASP's mean charges of an element differed by 0.01 e in the median, and by about 0.3 e at most, in perchlorates, where our DFT code's match a calculation with all the electrons."}, "notes": ["A Bader charge is not an oxidation state: in a salt it's usually smaller, and in an alloy it also counts how the atoms share the space.", "Our own script averages the atoms' charges, and gives any maximum of the density on a bond between two like atoms of a non-metal or metalloid to those atoms.", "The remaining notes are on the crystal's structure and ground state.", "r²SCAN+rVV10 puts Cu's and Ag's filled d levels too high, so such a compound's gap is typically 1 to 2 eV too narrow, and can close."], "structure": {"cell": {"a": 14.615, "b": 7.857, "c": 7.72, "beta": 118.89}, "sites": [["Rb", "4i", 0.2434, 0, 0.6923], ["Ag", "4i", 0.4295, 0, 0.2965], ["Sr", "2a", 0, 0, 0], ["Br", "4i", 0.2291, 0, 0.1177], ["Br", "8j", 0.064, 0.2567, 0.3277]], "relaxed_in": "r²SCAN+rVV10", "starting_structure": "a calculated one from the Alexandria database"}, "values": {"mean_charges_e": {"Rb": 0.86, "Ag": 0.47, "Sr": 1.58, "Br": -0.71}, "mean_basin_volumes_Å3": {"Rb": 30.9, "Ag": 24.3, "Sr": 19.4, "Br": 42.3}}, "ground_state": {"method": "r²SCAN+rVV10", "program": "our DFT code", "energy_above_hull_meV_per_atom": 80, "magnetic_order": "none"}, "run_times": {"this_property": ["Our DFT code, r²SCAN+rVV10 single point with Bader charges (11 atoms, 120 k-points): 19 s on 16 vCPUs (Intel Xeon)."]}}